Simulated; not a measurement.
{"formula": "CaRu2As2", "space_group": "I4/mmm", "property": "surface energy and work function", "of": {"face": "(1 0 3)", "termination": "Ru, with As at 0.40 Å beneath it as cut"}, "method": {"name": "r²SCAN on a slab", "program": "dft", "known_error": "In our r²SCAN tests, work functions were 0.2 eV too low on average and up to 0.7 (37 faces of 16 crystals), and five elements' mean surface energies within 21% of measurement; compounds' are untested."}, "notes": ["The surface stress is rough: in our test on one face of a metal, it went from 0.8 to 1.9 N/m with the mesh and the thickness.", "The cut breaks 11.8 Ca–As (3.26 Å), 5.9 Ru–As (2.41 Å), 5.9 Ru–Ru (2.95 Å) and 2.9 As–As (2.77 Å) bonds per nm², for the two new faces together.", "The slab is bare and stoichiometric. A learned potential (PET-OMat) chose its cut and starting positions, from which r²SCAN relaxed it. A reconstruction may have been missed, and no other thickness was tried."], "values": {"surface_energy_J_per_m2": 1.14, "work_function_eV": 4.02, "tensile_surface_stress_averaged_over_directions_N_per_m": 0.9, "outer_atoms_move_out_from_slab_middle_A": {"Ru": -0.26}}, "structure": {"cell": {"a": 4.179, "c": 10.365}, "sites": [["Ca", "2a", 0, 0, 0], ["Ru", "4d", 0, 0.5, 0.25], ["As", "4e", 0, 0, 0.3664]], "relaxed_in": "r²SCAN", "starting_structure": "a calculated one from the Materials Project", "slab": {"atoms": 30, "thickness_A": 16.0, "surface_cell": {"a": 4.18, "b": 8.4, "gamma": 104.4}}}, "ground_state": {"method": "r²SCAN", "program": "dft", "energy_above_hull_meV_per_atom": 0, "magnetic_order": "none"}, "run_times": {"this_property": ["The learned potential PET-OMat, first guess at the structure, which DFT may not use (5 atoms): 9 s on 4 vCPUs (AMD EPYC).", "The learned potential PET-OMat, screening and relaxations of candidate slabs, 3 runs (at most 112 atoms): from 28 s (1 face) to 1.9 min (12 faces) on 16 vCPUs, summing to 3.1 min.", "r²SCAN relaxation in a fixed cell, 5 runs (cell with vacuum): from 17 s (15 atoms, 81 k-points, 5 steps) to 75 s (40 atoms, 36 k-points, 5 steps) on 16 vCPUs (AMD EPYC), summing to 3.9 min.", "r²SCAN single point, 4 runs: from 16 s (5 atoms, 13×13×13 k-mesh) to 65 s (5 atoms, 2,275 k-points) on 4 vCPUs (AMD EPYC), summing to 2.8 min.", "r²SCAN single point, 6 runs: from 24 s (10 atoms, 1,300 k-points) to 79 s (40 atoms, 65 k-points, cell with vacuum) on 16 vCPUs (AMD EPYC), summing to 5.0 min.", "Together these used 3.4 vCPU-hours.", "These runs were for 5 cuts of its faces together."]}}